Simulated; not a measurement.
{"case": "Al in place of Si at the interface of GaP on Si(001)", "method": "The results below are calculated by density functional theory, and not measured. Each follows the name of its functional. The learned potential PET-MAD relaxed 135 starting structures. From its lowest and displacements of the best, r²SCAN in our DFT code (PAW, 500 eV, Gaussian smearing of 0.1 eV) relaxed 12 to 0.02 eV/Å on a shifted 3×3 k-mesh, and gave the listed sites' values on 7×7. The cell keeps the clean superlattice's size. HSE06, also in our DFT code, ran on the whole cell at r²SCAN's structures. Its value is its difference from r²SCAN on 3×3, added to r²SCAN's. Taking that on 2×2 instead moves the energies and shifts that are given by up to 0.03 eV. Band edges are the bulk crystal's in the same functional, placed in the cell by the potential at its atoms. For the lower density, only each region's lowest site, and any undistorted rival of a distorted one, were relaxed again by r²SCAN in a wider cell, with spin where they had it and values on 4×4. The meshes leave a change of under about 0.03 eV between the densities unresolved. A site has spin only where a moment is given. Nothing has spin–orbit coupling.", "check_against_measurements": "Eight partition energies, of B, P and As between Si or Ge and SiGe and of Be and Zn at junctions on GaAs and InP, were compared with values worked out from measured concentrations, after scaling to the measured alloy where that differed. r²SCAN had the preferred side right in all eight and missed them by 0.05 eV (root mean square), and HSE06 by 0.07 eV, against 0.12 eV for guessing no preference. Arsenic was tested only against Ge, and the values on Si are means over two ordered alloys, of which that with 25% Ge gave P no preference. No measurement tested the segregation energies to the interface itself, the shifts, the offsets, any interstitial, any other dopant or host, or any other sort of junction.", "numerical_checks": "In 13 cases at such junctions, r²SCAN single points in VASP came within 0.02 eV of our DFT code's for one segregation energy each and any shift, and a finer k-mesh moved those by up to 0.02 eV. A longer search found no lower site for that energy. In eight more, with Li, Na, Cu, Br, Tl, Pb, Sc and Cd, r²SCAN in VASP came within 0.03 eV.", "limits": "This is one ordered interface at 0 K, with one dopant atom in each cell. It has no steps, dislocations, vacancies, clusters or second phases, which can dominate a real sample, and nothing tests whether so much of the dopant would dissolve.", "interface": "Calculated figures here are r²SCAN's, unless another method is named. The cell is a coherent (001) superlattice of 27 Å of Si and 27 Å of GaP, in the diamond and zinc-blende structures, at r²SCAN's lattice constant of Si (a = 5.444 Å). The GaP is compressed by 0.1% in the plane. Each interface has one plane of Si and Ga in a chequered pattern, between a plane of Si and one of P, which keeps it neutral. The atoms and the period were relaxed in r²SCAN from the ideal lattice's sites. No other arrangement was tried, and there are no dislocations.", "definitions": "The segregation energy is that of the cell with Al on the lowest site found at the interface, less that with it on the lowest found in one side's interior, both in place of Si. It is negative where the dopant prefers the interface, which reaches from about 3.4 Å under the boundary to 3.4 Å over it. The boundary is the height at which Si, below, meets GaP. The energies in sites count from that lowest site at the interface. Every cell is neutral and has one dopant, so in an interior too the dopants form a sheet. Its carriers can pass to the other side, 1 to 2 nm away, so that reference isn't a bulk crystal's at a set Fermi level. The shift is the rise that the dopant gives to the bands of GaP against those of Si, from the electrostatic potential at each side's deep atoms, followed along its slope to the boundary. Only one of the cell's two interfaces is doped. An offset is the edge of GaP less that of Si. Al was also tried as an interstitial, with DFT only where the potential put that near the lowest. Sites that replace different atoms are compared at the chemical potentials that the crystals Si and GaP set. It wasn't tried in place of Ga or P, where it may lie lower.", "dopant_density_in_1e14_per_cm2": 1.69, "segregation_energy_eV": {"from the interior of Si": {"r2SCAN": -1.04, "HSE06": -1.12}}, "band_offset_shift_eV": {"r2SCAN": null, "HSE06": null}, "lowest_site_at_the_interface": {"relaxed_in": "r2SCAN", "place": "the first atomic layer of Si", "sort": "in place of Si", "height_over_the_boundary_A": 0.1, "neighbours": "2 P at 2.35 Å and 2 Si at 2.47 Å", "replaces_atom": 79}, "band_offsets_eV": {"r2SCAN": {"clean": {"valence": -0.71, "conduction": 0.36}}, "HSE06": {"clean": {"valence": -0.76, "conduction": 0.32}}}, "at_a_lower_density_in_r2SCAN": {"dopant_density_in_1e14_per_cm2": 0.84, "segregation_energy_eV": {"from the interior of Si": -1.0}, "band_offset_shift_eV": null, "neighbours_at_the_interface": "2 P at 2.37 Å and 2 Si at 2.43 Å"}, "sites": [{"relaxed_in": "r2SCAN", "place": "the interior of Si", "sort": "in place of Si", "height_over_the_boundary_A": -14.9, "neighbours": "4 Si at 2.41 to 2.42 Å", "replaces_atom": 33, "counts_as_the_interface": false, "energy_eV": {"r2SCAN": 1.04, "HSE06": 1.12}}, {"relaxed_in": "r2SCAN", "place": "the seventh atomic layer of Si", "sort": "in place of Si", "height_over_the_boundary_A": -8.1, "neighbours": "4 Si at 2.41 to 2.42 Å", "replaces_atom": 53, "counts_as_the_interface": false, "energy_eV": {"r2SCAN": 1.05}}, {"relaxed_in": "r2SCAN", "place": "the third atomic layer of Si", "sort": "in place of Si", "height_over_the_boundary_A": -2.7, "neighbours": "4 Si at 2.39 to 2.45 Å", "replaces_atom": 69, "counts_as_the_interface": true, "energy_eV": {"r2SCAN": 0.98}, "band_offset_shift_eV": {"r2SCAN": null}}, {"relaxed_in": "r2SCAN", "place": "the first atomic layer of Si", "sort": "in place of Si", "height_over_the_boundary_A": 0.1, "neighbours": "2 P at 2.35 Å and 2 Si at 2.47 Å", "replaces_atom": 79, "counts_as_the_interface": true, "energy_eV": {"r2SCAN": 0.0, "HSE06": 0.0}, "band_offset_shift_eV": {"r2SCAN": null, "HSE06": null}}], "change_in_an_electrons_potential_energy": {"about": "In r²SCAN, with the dopant on that lowest site: the median over the other atoms in slices of 4 Å, against the deep atoms of Si.", "height_over_the_boundary_A": [-25, -22, -18, -14, -10, -5, -2, 2, 5, 10, 14, 18, 22, 26], "eV": [-0.01, -0.01, -0.01, 0.0, 0.02, 0.06, 0.15, 0.31, 0.27, 0.23, 0.17, 0.12, 0.07, 0.02]}, "why_null": ["For r²SCAN's shift, HSE06's shift, the lower density's shift and a shift in sites: the doped cell has a partly filled band or bent bands, so that the shift depends on where it's read."], "structures": {"about": "Cartesian positions in Å, both relaxed in r²SCAN. The doped one has the lowest site at the interface, and began from PET-MAD's relaxed structure. Atoms count from 1.", "cell": [[7.6995, 0.0, 0.0], [0.0, 7.6995, 0.0], [0.0, 0.0, 54.4692]], "boundary_z": 26.53, "clean": ["Si 1.954 0.000 0.697", "Si 5.804 3.850 0.697", "Si 5.744 0.000 0.697", "Si 1.895 3.850 0.697", "Si 1.924 1.925 2.053", "Si 5.774 5.775 2.053", "Si 1.924 5.775 2.053", "Si 5.774 1.925 2.053", "Si 3.849 1.946 3.414", "Si -0.001 5.796 3.414", "Si 3.849 5.754 3.414", "Si -0.001 1.904 3.415", "Si -0.001 0.000 4.793", "Si 3.849 3.850 4.792", "Si 3.849 0.000 4.757", "Si -0.001 3.850 4.757", "Si 1.932 0.000 6.136", "Si 5.782 3.850 6.136", "Si 5.766 0.000 6.136", "Si 1.917 3.850 6.136", "Si 1.924 1.925 7.497", "Si 5.774 5.775 7.497", "Si 1.924 5.775 7.497", "Si 5.774 1.925 7.497", "Si 3.849 1.928 8.858", "Si -0.001 5.778 8.858", "Si 3.849 5.772 8.858", "Si -0.001 1.922 8.857", "Si -0.001 0.000 10.221", "Si 3.849 3.850 10.221", "Si 3.849 0.000 10.216", "Si -0.001 3.850 10.216", "Si 1.925 0.000 11.580", "Si 5.775 3.850 11.580", "Si 5.773 0.000 11.580", "Si 1.923 3.850 11.580", "Si 1.924 1.925 12.941", "Si 5.774 5.775 12.941", "Si 1.924 5.775 12.941", "Si 5.774 1.925 12.941", "Si 3.849 1.924 14.302", "Si -0.001 5.774 14.302", "Si 3.849 5.775 14.302", "Si -0.001 1.926 14.302", "Si -0.001 0.000 15.661", "Si 3.849 3.850 15.661", "Si 3.848 0.000 15.665", "Si -0.001 3.850 15.665", "Si 1.921 0.000 17.024", "Si 5.771 3.850 17.024", "Si 5.776 0.000 17.024", "Si 1.927 3.850 17.024", "Si 1.924 1.925 18.385", "Si 5.774 5.775 18.385", "Si 1.924 5.775 18.385", "Si 5.773 1.925 18.385", "Si 3.849 1.917 19.746", "Si -0.001 5.767 19.746", "Si 3.849 5.783 19.746", "Si -0.001 1.933 19.746", "Si -0.001 0.000 21.089", "Si 3.849 3.850 21.089", "Si 3.849 0.000 21.125", "Si -0.001 3.850 21.125", "Si 1.903 0.000 22.467", "Si 5.753 3.850 22.467", "Si 5.795 0.000 22.467", "Si 1.945 3.850 22.467", "Si 1.924 1.925 23.829", "Si 5.774 5.774 23.829", "Si 1.924 5.775 23.829", "Si 5.774 1.925 23.829", "Si 3.849 1.894 25.184", "Si 0.000 5.745 25.184", "Si 3.849 5.803 25.184", "Si -0.001 1.954 25.185", "Ga -0.001 0.000 26.506", "Ga 3.849 3.849 26.506", "Si 3.849 -0.001 26.549", "Si 0.000 3.850 26.549", "P 1.971 0.000 27.891", "P 5.821 3.850 27.890", "P 5.727 0.000 27.891", "P 1.877 3.849 27.891", "Ga 1.924 1.924 29.258", "Ga 5.774 5.775 29.259", "Ga 1.925 5.774 29.259", "Ga 5.774 1.925 29.258", "P 3.849 1.945 30.623", "P 0.000 5.795 30.623", "P 3.850 5.754 30.623", "P -0.001 1.904 30.623", "Ga 0.000 0.000 32.006", "Ga 3.849 3.850 32.006", "Ga 3.849 0.000 31.971", "Ga 0.000 3.850 31.971", "P 1.932 0.000 33.353", "P 5.782 3.850 33.353", "P 5.767 0.000 33.353", "P 1.917 3.850 33.353", "Ga 1.925 1.925 34.718", "Ga 5.774 5.775 34.718", "Ga 1.925 5.775 34.718", "Ga 5.774 1.925 34.718", "P 3.850 1.927 36.082", "P 0.000 5.777 36.082", "P 3.849 5.773 36.082", "P 0.000 1.923 36.082", "Ga 0.000 0.000 37.448", "Ga 3.849 3.850 37.448", "Ga 3.850 0.000 37.445", "Ga 0.000 3.850 37.445", "P 1.925 0.000 38.811", "P 5.775 3.850 38.811", "P 5.774 0.000 38.811", "P 1.924 3.850 38.811", "Ga 1.924 1.925 40.176", "Ga 5.774 5.775 40.176", "Ga 1.924 5.775 40.176", "Ga 5.774 1.925 40.176", "P 3.849 1.925 41.540", "P 0.000 5.774 41.540", "P 3.849 5.775 41.540", "P 0.000 1.926 41.540", "Ga -0.001 0.000 42.903", "Ga 3.849 3.850 42.903", "Ga 3.849 0.000 42.906", "Ga 0.000 3.850 42.906", "P 1.922 0.000 44.269", "P 5.772 3.850 44.269", "P 5.776 0.000 44.269", "P 1.926 3.850 44.269", "Ga 1.924 1.925 45.634", "Ga 5.774 5.775 45.634", "Ga 1.924 5.775 45.634", "Ga 5.774 1.925 45.634", "P 3.849 1.918 46.998", "P -0.001 5.767 46.998", "P 3.849 5.783 46.998", "P -0.001 1.933 46.998", "Ga 0.000 0.000 48.345", "Ga 3.849 3.850 48.345", "Ga 3.849 0.000 48.380", "Ga -0.001 3.850 48.380", "P 1.904 0.000 49.728", "P 5.753 3.850 49.728", "P 5.794 0.000 49.728", "P 1.945 3.850 49.728", "Ga 1.924 1.925 51.093", "Ga 5.774 5.775 51.093", "Ga 1.924 5.775 51.093", "Ga 5.774 1.925 51.092", "P 3.849 1.878 52.460", "P -0.001 5.728 52.461", "P 3.849 5.822 52.461", "P -0.001 1.972 52.460", "Ga -0.001 0.001 53.845", "Ga 3.849 3.850 53.845", "Si 3.849 0.000 53.802", "Si -0.001 3.850 53.802"], "doped": ["Si 1.972 0.023 0.692", "Si 5.821 3.872 0.691", "Si 5.762 0.023 0.692", "Si 1.912 3.872 0.691", "Si 1.942 1.948 2.045", "Si 5.792 5.797 2.045", "Si 1.942 5.797 2.045", "Si 5.792 1.948 2.045", "Si 3.867 1.969 3.404", "Si 0.017 5.818 3.404", "Si 3.867 5.776 3.404", "Si 0.017 1.926 3.404", "Si 0.017 0.023 4.781", "Si 3.867 3.872 4.781", "Si 3.867 0.023 4.744", "Si 0.017 3.872 4.745", "Si 1.950 0.022 6.121", "Si 5.800 3.872 6.122", "Si 5.783 0.022 6.121", "Si 1.934 3.872 6.122", "Si 1.942 1.947 7.480", "Si 5.792 5.797 7.480", "Si 1.942 5.797 7.480", "Si 5.792 1.947 7.480", "Si 3.867 1.950 8.840", "Si 0.017 5.801 8.839", "Si 3.867 5.794 8.840", "Si 0.017 1.944 8.839", "Si 0.017 0.022 10.201", "Si 3.867 3.872 10.201", "Si 3.867 0.022 10.197", "Si 0.017 3.872 10.194", "Si 1.943 0.022 11.559", "Si 5.794 3.872 11.557", "Si 5.792 0.022 11.559", "Si 1.941 3.872 11.556", "Si 1.941 1.949 12.916", "Si 5.793 5.796 12.916", "Si 1.942 5.796 12.916", "Si 5.793 1.948 12.916", "Si 3.867 1.949 14.273", "Si 0.018 5.795 14.278", "Si 3.867 5.795 14.274", "Si 0.018 1.949 14.277", "Si 0.018 0.022 15.633", "Si 3.868 3.872 15.634", "Si 3.867 0.022 15.629", "Si 0.018 3.872 15.641", "Si 1.945 0.022 16.989", "Si 5.788 3.872 16.997", "Si 5.790 0.023 16.988", "Si 1.947 3.872 16.997", "Si 1.948 1.942 18.351", "Si 5.788 5.802 18.351", "Si 1.948 5.801 18.352", "Si 5.788 1.943 18.352", "Si 3.868 1.937 19.719", "Si 0.017 5.801 19.699", "Si 3.868 5.806 19.719", "Si 0.018 1.944 19.699", "Si 0.018 0.022 21.061", "Si 3.868 3.872 21.064", "Si 3.867 0.022 21.106", "Si 0.017 3.872 21.048", "Si 1.920 0.021 22.445", "Si 5.799 3.871 22.406", "Si 5.816 0.021 22.444", "Si 1.936 3.872 22.404", "Si 1.923 1.968 23.797", "Si 5.812 5.775 23.798", "Si 1.923 5.774 23.798", "Si 5.812 1.967 23.798", "Si 3.867 1.935 25.088", "Si 0.018 5.778 25.190", "Si 3.867 5.806 25.088", "Si 0.019 1.963 25.190", "Ga 0.020 0.021 26.560", "Ga 3.868 3.871 26.542", "Al 3.868 0.022 26.648", "Si 0.018 3.871 26.552", "P 1.920 0.021 27.967", "P 5.845 3.871 27.911", "P 5.816 0.022 27.966", "P 1.890 3.871 27.911", "Ga 1.918 1.942 29.310", "Ga 5.818 5.802 29.308", "Ga 1.918 5.800 29.310", "Ga 5.818 1.942 29.310", "P 3.868 1.971 30.647", "P 0.018 5.790 30.697", "P 3.869 5.773 30.647", "P 0.018 1.955 30.698", "Ga 0.019 0.022 32.044", "Ga 3.869 3.872 32.036", "Ga 3.869 0.022 31.996", "Ga 0.019 3.873 32.056", "P 1.955 0.023 33.387", "P 5.789 3.873 33.405", "P 5.782 0.023 33.387", "P 1.950 3.873 33.405", "Ga 1.950 1.944 34.756", "Ga 5.789 5.802 34.756", "Ga 1.949 5.803 34.756", "Ga 5.789 1.944 34.756", "P 3.869 1.947 36.124", "P 0.019 5.803 36.114", "P 3.869 5.801 36.124", "P 0.020 1.945 36.114", "Ga 0.019 0.024 37.479", "Ga 3.869 3.874 37.480", "Ga 3.869 0.024 37.485", "Ga 0.019 3.874 37.472", "P 1.942 0.025 38.844", "P 5.795 3.874 38.840", "P 5.795 0.024 38.844", "P 1.942 3.874 38.840", "Ga 1.942 1.950 40.202", "Ga 5.794 5.798 40.202", "Ga 1.942 5.798 40.202", "Ga 5.794 1.950 40.202", "P 3.868 1.949 41.564", "P 0.019 5.797 41.566", "P 3.868 5.799 41.564", "P 0.019 1.950 41.566", "Ga 0.018 0.024 42.923", "Ga 3.868 3.874 42.923", "Ga 3.868 0.024 42.925", "Ga 0.018 3.874 42.928", "P 1.941 0.024 44.287", "P 5.790 3.874 44.288", "P 5.794 0.024 44.287", "P 1.946 3.874 44.288", "Ga 1.943 1.949 45.648", "Ga 5.792 5.799 45.648", "Ga 1.943 5.799 45.648", "Ga 5.792 1.949 45.648", "P 3.867 1.941 47.011", "P 0.018 5.791 47.010", "P 3.867 5.806 47.011", "P 0.018 1.956 47.010", "Ga 0.017 0.024 48.353", "Ga 3.867 3.873 48.353", "Ga 3.867 0.024 48.389", "Ga 0.017 3.873 48.388", "P 1.922 0.023 49.734", "P 5.772 3.873 49.734", "P 5.813 0.023 49.734", "P 1.963 3.873 49.734", "Ga 1.942 1.948 51.094", "Ga 5.792 5.798 51.094", "Ga 1.942 5.798 51.094", "Ga 5.792 1.948 51.094", "P 3.867 1.901 52.460", "P 0.017 5.751 52.460", "P 3.867 5.844 52.460", "P 0.017 1.995 52.460", "Ga 0.017 0.023 53.841", "Ga 3.867 3.873 53.841", "Si 3.867 0.023 53.798", "Si 0.017 3.873 53.798"]}, "run_times": ["r²SCAN relaxation in our DFT code, 17 runs (160 to 320 atoms): 74 to 328 s each on 16 vCPUs (AMD EPYC).", "search of the dopant's sites with the learned potential PET-MAD (160 atoms): 369 s on 16 vCPUs (AMD EPYC).", "r²SCAN single point in our DFT code, 15 runs (160 atoms): 34 to 490 s each on 16 vCPUs (AMD EPYC).", "run in our DFT code that needed a larger machine (160 atoms): 404 s on 60 vCPUs (Intel Xeon).", "r²SCAN single point in our DFT code, 2 runs (160 to 320 atoms): 264 to 353 s each on 60 vCPUs (AMD EPYC, Intel Xeon).", "run in our DFT code that needed a larger machine (160 atoms): 222 s on 16 vCPUs (AMD EPYC).", "HSE06 single point in our DFT code (160 atoms): 172 s on 60 vCPUs (Intel Xeon).", "HSE06 single point in our DFT code, 2 runs (160 atoms): 168 to 203 s each on 32 vCPUs (AMD EPYC).", "HSE06 single point in our DFT code, 3 runs (160 atoms): 110 to 168 s each on 16 vCPUs (AMD EPYC).", "r²SCAN single point in our DFT code, 2 runs (320 atoms): 326 to 414 s each on 32 vCPUs (AMD EPYC).", "r²SCAN band edges of a bulk crystal in our DFT code, 4 runs (2 atoms): 4 to 9 s each on 16 vCPUs (AMD EPYC).", "HSE06 band edges of a bulk crystal in our DFT code, 2 runs (2 atoms): 6 to 13 s each on 16 vCPUs (AMD EPYC)."]}